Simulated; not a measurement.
{"formula": "Ag2Ta4O11", "space_group": "R-3c", "property": "spin–orbit splittings at the band edges", "method": {"name": "r²SCAN with spin–orbit coupling", "program": "dft", "known_error": "In our tests on 11 semiconductors with no atom heavier than tellurium, r²SCAN's split-off energies were typically 5% under the measured ones (in Carrier and Wei, arXiv:cond-mat/0403409), while its gaps are usually too narrow, and its spin splittings have had only one test against measurement (Sakano et al., arXiv:1205.3005)."}, "notes": ["The bands, and so the gap, were made self-consistent with spin–orbit coupling, with no atom moved.", "The crystal has an inversion, which with time reversal keeps every level twofold, so no band's spins are split.", "Coordinates of k are in the reciprocal axes of the conventional cell.", "The remaining notes are on the crystal's structure and ground state.", "r²SCAN puts Cu's and Ag's filled d levels too high, so such a compound's gap is typically 0.8 to 1.5 eV too narrow, and can close."], "structure": {"cell": {"a": 6.213, "c": 36.957}, "sites": [["Ag", "12c", 0, 0, 0.1707], ["Ta", "6b", 0, 0, 0], ["Ta", "18e", 0.3635, 0, 0.25], ["O", "12c", 0, 0, 0.0932], ["O", "18e", 0.752, 0, 0.25], ["O", "36f", 0.0347, 0.2768, 0.531]], "relaxed_in": "r²SCAN", "starting_structure": "a calculated one from the Materials Project"}, "values": {"r²SCAN_gap_without_the_coupling_eV": 2.89, "r²SCAN_gap_with_the_coupling_eV": 2.85, "valence_top_at": "near k = (0.15, 0.15, 0)", "conduction_bottom_at": "Γ", "valence_spin_splitting_meV": 0, "valence_spin_splitting_coefficient_α_eV_Å": 0, "conduction_spin_splitting_meV": 0, "conduction_spin_splitting_coefficient_α_eV_Å": 0}, "measured": ["Measured: band gap 3.9 eV (powder)."], "ground_state": {"method": "r²SCAN", "program": "dft", "energy_above_hull_meV_per_atom": 0, "magnetic_order": "none"}, "notes_on_the_results": {"notes": ["Without the coupling, neither edge is a threefold level that lies clear of the other bands, so no split-off energy is given."]}, "run_times": {"this_property": ["r²SCAN+SOC single point with band energies (34 atoms, 32 k-points, with a search for the band edges over many further k-points): 34 s on 16 vCPUs (AMD EPYC)."]}}